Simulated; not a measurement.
{"formula": "GdMg2Ni9", "space_group": "R-3m", "property": "relaxed structure and formation energy", "method": {"name": "r²SCAN", "program": "dft", "known_error": "On alloys and other crystals with few anions or none in our tests, it missed measured formation enthalpies by 0.05 eV per atom and volumes by 1.5% on average. Its competing phases and elements may have used any of our builds. Put on one zero, their energies agreed within 0.13 meV per atom in nine of ten, but about one magnetic run in fifty ended in another state."}, "notes": ["A learned potential took the relaxation's first steps, and DFT finished it. No distortion of lower symmetry was looked for, except any that an order of spins or orbitals brings, so the crystal may be unstable against one.", "The hull is built from a list of measured and predicted phases of these elements, in the same method. Most of those were relaxed by a learned potential and then loosely by DFT, which in a few left the potential's cell as it was.", "In our tests the cohesive energies of 22 transition metals missed by 0.4 eV per atom on average, and a compound carries its elements' errors in proportion.", "The states at the Fermi level are averaged over about 0.1 eV.", "A label such as Ni1 counts that element's sites, in the structure's order.", "Our list of phases has no other structure of this formula, so none was compared.", "r²SCAN can give a metal moments that are too large, or that the real one lacks, and can choose the wrong order."], "structure": {"cell": {"a": 4.817, "c": 23.404}, "sites": [["Gd", "3a", 0, 0, 0], ["Mg", "6c", 0, 0, 0.1441], ["Ni", "3b", 0, 0, 0.5], ["Ni", "6c", 0, 0, 0.3337], ["Ni", "18h", 0.1654, 0.8346, 0.2489]], "relaxed_in": "r²SCAN", "before_relaxation": {"source": "a calculated one from the Materials Project", "space_group": "R-3m", "cell": {"a": 4.855, "c": 23.514}, "sites": [["Gd", "3a", 0, 0, 0], ["Mg", "6c", 0, 0, 0.1439], ["Ni", "3b", 0, 0, 0.5], ["Ni", "6c", 0, 0, 0.3335], ["Ni", "18h", 0.1654, 0.8346, 0.2485]]}}, "values": {"formation_energy_eV_per_atom": -0.221, "energy_above_hull_meV_per_atom": 0, "cohesive_energy_eV_per_atom": 4.33, "band_gap_eV": 0.0, "states_at_fermi_level_per_eV_per_atom": 0.67, "unenhanced_sommerfeld_coefficient_mJ_per_K2_per_mol_of_atoms": 1.59, "density_g_per_cm3": 7.78, "volume_Å3_per_atom": 13.07, "magnetic_order": "ferrimagnetic", "kind_of_order_is_decided_in_this_method": true, "net_moment_μB_per_formula_unit": 3.82, "dimensions_of_bonding": 3, "is_polar": false, "nearest_neighbours_Å": {"Ni–Ni": 2.38, "Gd–Ni": 2.78, "Mg–Ni": 2.78}, "neighbours": {"Gd": "18 Ni (6 at 2.78 and 12 at 3.11 Å) and 2 Mg at 3.37 Å", "Mg": "12 Ni (6 at 2.78, 3 at 2.82 and 3 at 2.83 Å), 3 Mg at 2.98 Å and 1 Gd at 3.37 Å", "Ni1": "6 Ni at 2.38 Å and 6 Mg at 2.83 Å [icosahedron]", "Ni2": "9 Ni (6 at 2.42 and 3 at 2.78 Å) and 3 Gd at 2.78 Å", "Ni3": "7 Ni at 2.38 to 2.43 Å, 3 Mg (2 at 2.78 and 1 at 2.82 Å) and 2 Gd at 3.11 Å [icosahedron]"}, "lowest_mixture_of_other_formulas": [{"formula": "GdNi5", "space_group": "P6/mmm", "share_of_atoms": 0.5, "formation_energy_eV_per_atom": -0.274, "structure_is_from": "the Materials Project"}, {"formula": "MgNi2", "space_group": "P6_3/mmc", "share_of_atoms": 0.5, "formation_energy_eV_per_atom": -0.167, "structure_is_from": "the Materials Project"}], "energy_above_that_mixture_meV_per_atom": 0}, "notes_on_the_results": {"notes": ["The formation energy is relative to ferromagnetic hcp Gd, hcp Mg and ferromagnetic fcc Ni.", "The relaxed crystal is itself among the listed phases, one from the Materials Project, and the Materials Project or the COD lists a sample in its space group."]}, "run_times": {"relaxation_and_ground_state": ["r²SCAN single point, 20 runs (12 atoms, spin-polarised): from 18 s (64 k-points) to 76 s (256 k-points, light settings) on 4 vCPUs (Intel Xeon), summing to 14 min.", "r²SCAN single point, 62 runs (spin-polarised): from 15 s (12 atoms, 256 k-points, light settings) to 64 s (24 atoms, 128 k-points, light settings) on 16 vCPUs, summing to 33 min.", "r²SCAN relaxation (12 atoms, 256 k-points, spin-polarised, 5 steps): 19 s on 16 vCPUs (Intel Xeon).", "r²SCAN single point with band energies (12 atoms, 700 k-points, bands at 154 k-points, spin-polarised): 41 s on 16 vCPUs (Intel Xeon).", "Together these used 10 vCPU-hours."]}}